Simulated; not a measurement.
{"formula": "Ca2SnI6", "space_group": "P-31m", "property": "orbital make-up of the electronic states", "method": {"name": "r²SCAN+rVV10, with Löwdin's projections of the states", "program": "our DFT code", "known_error": "In our tests on 61 crystals, our DFT code and VASP agreed within 0.05 eV on a centre and 1 point on a share nine times in ten, but another choice of orbitals often changes a share by 10 to 60% of itself, and typically moves a centre by 0.1 eV, or by 0.3 for an early metal's d and 0.7 for a metal's p."}, "notes": ["Our DFT code projects the states on free atoms' orbitals, made orthogonal by Löwdin's method, and our own script averages over energy, so counts and shares are approximate.", "A shell's centre is the mean energy of the middle 80% of its filled states, over all its element's atoms, and its marks are the means around their 10% and 90% points. Its count includes its share of the bonds, so a formally empty shell has one too.", "Energies are from the valence-band top, and states are counted down to −17 eV. A shell may have gaps between its marks, so its centre is a mean and needn't be a level. Weight in a distant band can pull a mark far out, and the centre too.", "The shares of the highest filled and the lowest empty state are means over any states that are degenerate with them. Those within 0.3 eV can differ, since a flatter band nearby can outweigh that state.", "The rest of the states lies in shells that aren't named, such as most elements' outer s, or in no orbital, as between the atoms. Most metals' empty p shells aren't projected on, so their neighbours' counts and shares take in part of that weight.", "The empty d shell of Ca is projected on for the shares, and not for the counts.", "The d shell of Ca is wide enough to take in part of the neighbours' states, so its weight in the filled states can be too high.", "These states are calculated without spin–orbit coupling, which would split I 5p and Sn 5p.", "The remaining notes are on the crystal's structure and ground state.", "The gap of a halide in r²SCAN+rVV10 is typically 25 to 35% too narrow, by our tests.", "With spin–orbit coupling a gap in r²SCAN+rVV10 is usually too narrow, so it needn't be nearer the real one than the gap without."], "values": {"filled_shells": {"Sn 5s": {"electrons_per_atom": 2.0, "centre_eV": -5.35, "lower_mark_eV": -7.5, "upper_mark_eV": -0.3}, "Sn 5p": {"electrons_per_atom": 1.7, "centre_eV": null, "lower_mark_eV": null, "upper_mark_eV": -2.1}, "I 5p": {"electrons_per_atom": 5.5, "centre_eV": -2.06, "lower_mark_eV": -3.2, "upper_mark_eV": -1.1}}, "shares_within_0.3_eV_of_the_valence_band_top_percent": {"I 5p": 70, "Sn 5s": 24, "Ca 3d": 5, "the rest": 1}, "shares_within_0.3_eV_of_the_conduction_band_bottom_percent": {"Sn 5p": 65, "I 5p": 20, "Ca 3d": 3, "the rest": 12}, "shares_of_the_highest_filled_state_percent": {"I 5p": 69, "Sn 5s": 24, "Ca 3d": 6, "the rest": 1}, "shares_of_the_lowest_empty_state_percent": {"Sn 5p": 67, "I 5p": 18, "the rest": 14}}, "structure": {"cell": {"a": 7.774, "c": 6.957}, "sites": [["Ca", "2c", "1/3", "2/3", 0], ["Sn", "1a", 0, 0, 0], ["I", "6k", 0.3384, 0, 0.2565]], "relaxed_in": "r²SCAN+rVV10", "starting_structure": "a calculated one from the Alexandria database"}, "ground_state": {"method": "r²SCAN+rVV10", "program": "our DFT code", "energy_above_hull_meV_per_atom": 0, "magnetic_order": "none"}, "notes_on_the_results": {"notes": ["Part of Sn 5p lies far down, among the s bands, which pull its lower mark down to −11.3 eV, and can pull its centre too, which comes out at −3.69 eV, so neither is given as a value."]}, "run_times": {"this_property": ["Our DFT code, r²SCAN+rVV10 single point with density of states, 2 runs (9 atoms, 4×4×4 k-mesh, 648-point k-mesh for the density of states): 20 to 26 s each on 16 vCPUs (Intel Xeon).", "Of these, the runs added for the analysis of the shells (methods run: r²SCAN+rVV10) used 5.3 vCPU-minutes.", "Of these, the runs added for the analysis of the band edges (methods run: r²SCAN+rVV10) used 6.9 vCPU-minutes.", "A calculation may also rest on runs that weren't added for it."]}}